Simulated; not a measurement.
{"formula": "MnFe3O5", "space_group": "Cmcm", "property": "orbital make-up of the electronic states", "method": {"name": "r²SCAN+U (U = 1.7 eV on Mn and 2.5 eV on Fe), with Löwdin's projections of the states", "program": "our DFT code", "known_error": "In our tests on eleven compounds of Cr to Ni, VASP's U, which acts on other orbitals than our DFT code's, gave the d states 1 to 9 points more of the valence edge, in one made the lowest empty state another band's, and moved the d states' centre up by up to 0.4 eV and the anion's p down by up to 0.6 in the five where those were compared, while another choice of orbitals often changes a share by 10 to 60% of itself."}, "notes": ["Our DFT code projects the states on free atoms' orbitals, made orthogonal by Löwdin's method, and our own script averages over energy, so counts and shares are approximate.", "A shell's centre is the mean energy of the middle 80% of its filled states, over all its element's atoms, and its marks are the means around their 10% and 90% points. Its count includes its share of the bonds, so a formally empty shell has one too.", "What a shell has below the lowest energy that is counted, as in the 2s bands of N, O and F, is left out, so its count can be short.", "Energies are from the valence-band top, and states are counted down to −12 eV. A shell may have gaps between its marks, so its centre is a mean and needn't be a level. Weight in a distant band can pull a mark far out, and the centre too.", "The U lowers the filled states of the shell that it acts on and raises the empty ones, so these figures depend on its size.", "The shares of the highest filled and the lowest empty state are means over any states that are degenerate with them. Those within 0.3 eV can differ, since a flatter band nearby can outweigh that state.", "The rest of the states lies in shells that aren't named, such as most elements' outer s, or in no orbital, as between the atoms. Most metals' empty p shells aren't projected on, so their neighbours' counts and shares take in part of that weight.", "The remaining notes are on the crystal's structure and ground state.", "In our tests on oxides, the gap in r²SCAN with a U missed measured ones by 0.5 eV on average, and was about as often too wide as too narrow.", "r²SCAN+U can choose the wrong magnetic order, or give one to a crystal that really has none."], "caution": "The crystal's structure or ground state is in some doubt; see the notes after the results.", "values": {"filled_shells": {"Mn 3d": {"electrons_per_atom": 5.2, "centre_eV": -3.12, "lower_mark_eV": -5.4, "upper_mark_eV": -1.3}, "Fe 3d": {"electrons_per_atom": 5.8, "centre_eV": -5.65, "lower_mark_eV": -8.0, "upper_mark_eV": -1.4}, "O 2p": {"electrons_per_atom": 5.2, "centre_eV": -4.15, "lower_mark_eV": -6.9, "upper_mark_eV": -1.7}}, "shares_within_0.3_eV_of_the_valence_band_top_percent": {"Fe 3d": 88, "O 2p": 10, "the rest": 1}, "shares_within_0.3_eV_of_the_conduction_band_bottom_percent": {"Fe 3d": 90, "O 2p": 7, "Mn 3d": 1, "the rest": 2}, "shares_of_the_highest_filled_state_percent": {"Fe 3d": 87, "O 2p": 12, "the rest": 1}, "shares_of_the_lowest_empty_state_percent": {"Fe 3d": 91, "O 2p": 5, "Mn 3d": 1, "the rest": 3}}, "structure": {"cell": {"a": 2.947, "b": 9.951, "c": 12.567}, "sites": [["Mn", "4c", 0, 0.4868, 0.25], ["Fe", "4a", 0, 0, 0], ["Fe", "8f", 0, 0.2622, 0.6127], ["O", "4c", 0, 0.8319, 0.25], ["O", "8f", 0, 0.0983, 0.1411], ["O", "8f", 0, 0.3501, 0.0475]], "relaxed_in": "r²SCAN+U (U = 1.7 eV on Mn and 2.5 eV on Fe)", "starting_structure": "a calculated one from the Open Quantum Materials Database"}, "ground_state": {"method": "r²SCAN+U", "program": "our DFT code", "energy_above_hull_meV_per_atom": 52, "magnetic_order": "antiferromagnetic", "kind_of_order_is_decided_in_this_method": false}, "notes_on_the_results": {"notes": ["The remaining notes are on the crystal's structure and ground state.", "The lowest calculated mixture of competing phases rests on the fitted energy of Fe, with which that metal's compounds are usually off by 0.1 eV for each of its atoms, and seldom by over 0.3. Alloys and other metal-rich compounds of Fe are left out in r²SCAN+U, and one of them might lower the mixture.", "The magnetic order is undecided, since the lowest states are too close to rank with confidence.", "The gap depends on the order: in r²SCAN+U and on the same k-points, another state, with a net moment of 1.0 μB per formula unit, has a gap that is 0.69 eV narrower.", "In its magnetic order, a distortion strains the crystal by up to 0.3% and shifts atoms by up to 0.04 Å, which is averaged out in the structure that is given.", "The electrons with a U may settle in several states, and this is the lowest that a search found in this cell."]}, "run_times": {"this_property": ["Our DFT code, r²SCAN+U single point with density of states (36 atoms, 75 k-points, 550-point k-mesh for the density of states, spin-polarised): 3.5 min on 16 vCPUs (AMD EPYC)."]}}